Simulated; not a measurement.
{"material": "ZrO2 with Al on 6.25% of the cation sites and compensating vacancies on 1.56% of the O sites, as a (111) film at +3% biaxial strain", "wanted": "its permittivity, stiffness and piezoelectric constants", "series": ["Fluorite oxides with 2 Al on cation sites and 1 anion vacancy, in a cell of 32 formula units, as a (111) film at +3% strain: the host changes", "ZrO2 with 2 Al on cation sites and 1 anion vacancy, in a cell of 32 formula units, as a (111) film: the strain changes", "ZrO2 with 2 X on cation sites and 1 anion vacancy, in a cell of 32 formula units, as a (111) film at +3% strain: the element X changes"], "method": "Plane-wave PAW DFT in our DFT code, at 0 K, in a neutral periodic cell of 32 formula units, Zr30Al2O63, with a smooth cutoff centred at 570 eV (510 in HSE06). Structures were searched with the learned potential PET-MAD, and relaxed on the forces of r²SCAN+rVV10. The cations are in one fixed quasi-random arrangement. Vacancies and guest anions are on the lowest sites that a search of each stress-free phase found. The search for the tetragonal phase leans against forms in which Hf and Zr lose their eighth bond, so such a form can lie lower. The film is a bulk cell with no surfaces, whose plane is held at this strain from the same composition's stress-free polar phase (positive is tensile). It can stretch and shear out of that plane. The other phases are clamped to that plane, each in the lowest of the orientations that fit it best. One that wasn't found may last in an orientation that fits less well. Values in r²SCAN, PBEsol and LDA are each relaxed again in that functional, on its own lattice. Gaps are between the last filled and the first empty level on four k-points that include Γ, after a search for lower electronic states, and HSE06's are on the r²SCAN+rVV10 structures. Optical permittivities and Born charges are by perturbation theory, on k-points that our DFT code refines. The ions' harmonic response, the stiffness and the Berry phases are by finite differences on the k-point (¼, ¼, ¼).", "definitions": "Permittivities are relative and at fixed strain, stiffnesses are at fixed field, and piezoelectric constants are the proper ones. All are those of one domain, with no part from moving walls, hopping defects or a change of phase. Axes 1, 2 and 3 are x, y and z, which lie along or near each cell's a, b and c. In the polar phase a is the long axis, and c points along the polarisation as counted from the fluorite structure. The tetragonal phase has a cell like the fluorite's, and its fourfold axis is that of its largest shift, which is usually a. d33f is along the normal of the film, with the plane across it clamped. A mean is a third of the trace. Stiffnesses are the slopes of the stress in the strained state, and C13 is that of σ3. The effective polar frequency is that at which one vibration with all the Born charges' strength would give the ions' part of the permittivity. The shifts are means along axis 3, for a field or a strain along it, and linearity is tested only there. Coordinations are Hoppe's effective ones.", "known_errors": ["Mean errors of r²SCAN+rVV10 against measurements at room temperature, with marks that were set beforehand: monoclinic and polar fluorites' static permittivity, 17% on 4 values (mark 25%); bulk yttria-stabilised zirconia's static permittivity, 21% on 4 values (mark 20%) and 44% on 1 change with doping, which misses; doped tetragonal and cubic films' static permittivity, 41% on 6 values (mark 25%), which misses; yttria-stabilised zirconia's optical permittivity, 9% on 1 value (mark 10%).", "For HfO2 and its alloys alone, the sizes were off by these amounts: static permittivity −31 to +145% (8 values).", "For ZrO2 and its alloys alone, the sizes were off by these amounts: static permittivity −11 to +27% (6 values); optical permittivity +9% (1 value).", "Laboratories differ by up to about half on these permittivities. Stiffnesses, piezoelectric constants, strained films and uncompensated vacancies weren't checked against measurements.", "Against denser k-meshes, in one or two doped cells, the semilocal permittivities, stiffnesses and e33 moved by 0.2% at most, and the shears' e by under 2%, but the one k-point splits tetragonal HfO2's two equal principal values by up to 6%.", "In 16 polar cells VASP, along our DFT code's patterns of shifts, differed on average by 2.9% in the ions' part of ε33, 3.7% in e33 and 0.6% in C33.", "In 3 doped hafnias, the standard deviation between two or three quasi-random arrangements was 0 to 2% in the monoclinic phase's mean static permittivity, 1 to 5% in the polar one's, 18 to 39% in the tetragonal one's and 7 to 43% in e33.", "In 5 doped zirconias, the standard deviation between two or three quasi-random arrangements was 0 to 1% in the monoclinic phase's mean static permittivity, 1 to 10% in the polar one's, 2 to 7% in the tetragonal one's and 3 to 32% in e33."], "doubts": ["Some of these results are doubtful; see the notes after them."], "phases": {"polar orthorhombic (Pca2₁)": {"not_found": "It distorted past our own limits for counting it as that phase, or changed its variant. It ended 0.26 Å rms from the pure polar phase, with 3 atoms over 0.7 Å from its sites, and 28% of the way to the monoclinic phase."}, "tetragonal (P4₂/nmc)": {"orientation": "It has its fourfold axis at about 55° to the film's normal.", "mean_static_permittivity": {"r²SCAN+rVV10": 40.5, "r²SCAN": 38.7, "PBEsol": 41.2, "LDA": 38.1}, "static_permittivity_normal_to_the_film": {"r²SCAN+rVV10": 30.9, "r²SCAN": 29.5, "PBEsol": 30.2, "LDA": 27.0}, "static_permittivity's_principal_values": {"r²SCAN+rVV10": [19.2, 36.2, 66.1], "r²SCAN": [19.3, 35.0, 61.9], "PBEsol": [20.3, 35.5, 67.7], "LDA": [19.8, 32.4, 62.1]}, "mean_optical_permittivity": {"r²SCAN+rVV10": 4.89, "r²SCAN": 4.86, "PBEsol": 5.33, "LDA": 5.33}, "gap_eV": {"r²SCAN+rVV10": 4.34, "r²SCAN": 4.39, "PBEsol": 3.9, "LDA": 3.85, "HSE06": 5.45}, "lattice_constants_A": {"r²SCAN+rVV10": [5.253, 5.111, 5.123], "r²SCAN": [5.271, 5.12, 5.137], "PBEsol": [5.229, 5.101, 5.112], "LDA": [5.177, 5.066, 5.073]}, "share_of_Hf_and_Zr_with_eight_bonds_of_those_that_vacancies_allow": {"r²SCAN+rVV10": 0.46, "r²SCAN": 0.5, "PBEsol": 0.5, "LDA": 0.57}, "what_explains_them_in_r²SCAN+rVV10": {"angles_deg": [92.1, 92.9, 92.8], "volume_per_cation_site_A3": 34.27, "density_g_per_cm3": 5.751, "by_element": {"Al": {"coordination": 4.4, "bond_A": 1.854, "bader_charge_e": 2.59, "mean_born_charge_e": 3.22, "shift_against_O_pm_per_MV_per_cm": 0.27}, "Zr": {"coordination": 6.3, "bond_A": 2.137, "bader_charge_e": 2.69, "mean_born_charge_e": 5.31, "shift_against_O_pm_per_MV_per_cm": 1.91}, "O": {"coordination": 3.1, "bond_A": 2.113, "bader_charge_e": -1.36, "mean_born_charge_e": -2.63}}, "mean_stress_in_the_plane_GPa": 3.9, "anions'_mean_tetragonal_shift_along_a_b_c_A": [0.34, 0.02, 0.03], "vacancies'_and_guest_anions'_sites": [{"what": "anion vacancy", "bonded_sites": ["Al", "Zr", "Zr", "Zr"], "nearest_dopant_A": 2.5}], "effective_polar_frequency_per_cm": 224, "ions'_part_of_the_permittivity_33": {"linear": 40.7, "between fields of ±1 MV/cm": 41.8}}}, "monoclinic (P2₁/c)": {"orientation": "It has its long axis (when stress-free) at about 55° to the film's normal, its twofold axis at about 55° to the film's normal and the normal within its obtuse angle.", "mean_static_permittivity": {"r²SCAN+rVV10": 21.1, "r²SCAN": 21.2, "PBEsol": 31.8, "LDA": 21.9}, "static_permittivity_normal_to_the_film": {"r²SCAN+rVV10": 20.1, "r²SCAN": 20.4, "PBEsol": 21.1, "LDA": 20.0}, "static_permittivity's_principal_values": {"r²SCAN+rVV10": [17.6, 21.2, 24.6], "r²SCAN": [17.4, 21.4, 24.8], "PBEsol": [19.3, 23.3, 52.7], "LDA": [17.9, 21.8, 26.1]}, "mean_optical_permittivity": {"r²SCAN+rVV10": 4.88, "r²SCAN": 4.84, "PBEsol": 5.32, "LDA": 5.31}, "gap_eV": {"r²SCAN+rVV10": 4.25, "r²SCAN": 4.27, "PBEsol": 3.74, "LDA": 3.73, "HSE06": 5.36}, "lattice_constants_A": {"r²SCAN+rVV10": [5.155, 5.315, 5.002], "r²SCAN": [5.18, 5.321, 5.016], "PBEsol": [5.142, 5.311, 4.983], "LDA": [5.088, 5.282, 4.942]}, "what_explains_them_in_r²SCAN+rVV10": {"angles_deg": [91.1, 95.6, 91.5], "volume_per_cation_site_A3": 34.08, "density_g_per_cm3": 5.784, "by_element": {"Al": {"coordination": 4.8, "bond_A": 1.897, "bader_charge_e": 2.59, "mean_born_charge_e": 3.35, "shift_against_O_pm_per_MV_per_cm": 0.49}, "Zr": {"coordination": 6.6, "bond_A": 2.137, "bader_charge_e": 2.68, "mean_born_charge_e": 5.27, "shift_against_O_pm_per_MV_per_cm": 0.66}, "O": {"coordination": 3.3, "bond_A": 2.118, "bader_charge_e": -1.36, "mean_born_charge_e": -2.61}}, "mean_stress_in_the_plane_GPa": -0.2, "vacancies'_and_guest_anions'_sites": [{"what": "anion vacancy", "bonded_sites": ["Al", "Zr", "Zr"], "nearest_dopant_A": 2.1}], "effective_polar_frequency_per_cm": 334, "ions'_part_of_the_permittivity_33": {"linear": 17.5, "between fields of ±1 MV/cm": 17.5}}}}, "changes": {"from": "ZrO2 with Al on 6.25% of the cation sites and compensating vacancies on 1.56% of the O sites, as a (111) film at 0% biaxial strain", "the tetragonal phase's static permittivity normal to the film, with its fourfold axis at about 55° to the film's normal": {"r²SCAN+rVV10": -5.5, "r²SCAN": -4.6, "PBEsol": -7.8, "LDA": -9.6, "methods_agree_on_the_sign": "yes"}}, "r²SCAN+rVV10_structure_of_the_tetragonal_phase": {"cell_A": [[10.503, -0.176, -0.203], [-0.326, 10.214, -0.203], [-0.326, -0.176, 10.239]], "fractional_positions": {"Al": "0.9996 0.0179 0.0192; 0.2417 0.4762 0.2280", "Zr": "0.0003 0.0115 0.5316; 0.0044 0.2505 0.2498; 0.0065 0.2468 0.7705; 0.0109 0.5073 0.0068; 0.9803 0.5025 0.5173; 0.9776 0.7826 0.2540; 0.9928 0.7759 0.7815; 0.2424 0.9854 0.2405; 0.2541 0.9797 0.7456; 0.2481 0.2452 0.0094; 0.2427 0.2471 0.4929; 0.2329 0.4932 0.7263; 0.2659 0.7235 0.9805; 0.2772 0.7269 0.4740; 0.4822 0.0043 0.0071; 0.4883 0.0010 0.5050; 0.5054 0.2621 0.2481; 0.5010 0.2547 0.7532; 0.5158 0.4979 0.9950; 0.5139 0.4955 0.4905; 0.5083 0.7448 0.2428; 0.5052 0.7444 0.7422; 0.7393 0.0066 0.2523; 0.7403 0.0069 0.7535; 0.7418 0.2421 0.0026; 0.7361 0.2438 0.5006; 0.7684 0.4995 0.2420; 0.7587 0.5066 0.7520; 0.7442 0.7601 0.9956; 0.7490 0.7589 0.5022", "O": "0.1558 0.1401 0.1574; 0.0795 0.1336 0.3978; 0.1495 0.1262 0.6504; 0.0789 0.1296 0.9127; 0.1032 0.3709 0.1152; 0.1697 0.3762 0.3575; 0.0857 0.3676 0.6181; 0.1660 0.3657 0.8665; 0.1771 0.6058 0.1172; 0.1532 0.6067 0.5707; 0.1055 0.6199 0.8615; 0.0728 0.9046 0.1313; 0.1486 0.8288 0.3611; 0.0935 0.8769 0.6384; 0.1593 0.8629 0.8786; 0.3942 0.1187 0.1464; 0.3211 0.0845 0.4075; 0.4012 0.1049 0.6502; 0.3289 0.0976 0.9015; 0.3560 0.3782 0.1489; 0.4159 0.3328 0.4080; 0.3417 0.3578 0.6483; 0.4160 0.3416 0.9063; 0.4244 0.6399 0.0879; 0.3429 0.5931 0.3400; 0.4067 0.6162 0.5993; 0.3582 0.6052 0.8477; 0.3363 0.8726 0.1149; 0.4054 0.8535 0.3695; 0.3497 0.8586 0.6178; 0.4062 0.8593 0.8690; 0.6394 0.1296 0.1283; 0.5846 0.1224 0.3770; 0.6413 0.1249 0.6257; 0.5889 0.1181 0.8783; 0.6108 0.3790 0.1266; 0.6596 0.3810 0.3729; 0.5964 0.3770 0.6290; 0.6618 0.3764 0.8754; 0.6673 0.6266 0.1224; 0.6050 0.6257 0.3706; 0.6579 0.6273 0.6211; 0.6072 0.6206 0.8666; 0.5902 0.8778 0.1188; 0.6526 0.8750 0.3718; 0.5971 0.8719 0.6171; 0.6523 0.8697 0.8636; 0.8954 0.1170 0.1136; 0.8330 0.1593 0.3559; 0.8906 0.1394 0.6190; 0.8351 0.1581 0.8557; 0.8563 0.3785 0.1070; 0.9196 0.4049 0.3489; 0.8356 0.3952 0.6008; 0.9178 0.4049 0.8482; 0.9215 0.6204 0.1417; 0.8654 0.6441 0.3859; 0.9067 0.6346 0.6446; 0.8567 0.6459 0.8879; 0.8289 0.8627 0.1523; 0.8955 0.9015 0.3912; 0.8489 0.8830 0.6457; 0.9027 0.9053 0.9059"}}, "notes_on_the_results": {"doubts": ["In every method the tetragonal cell has distorted with the cell's own period, and only 46 to 57% of the Hf and Zr that could have eight bonds keep them. That can halve its permittivity."]}, "run_times": ["one phase's search with PET-MAD, and its r²SCAN+rVV10 relaxations in our DFT code, 6 runs (95 atoms): 612 to 2,609 s each on 4 vCPUs (AMD EPYC).", "one phase's r²SCAN+rVV10 relaxations in our DFT code as a clamped film, with starts and steps from PET-MAD, 3 runs (95 atoms): 200 to 645 s each on 8 vCPUs (AMD EPYC, Intel Xeon).", "r²SCAN+rVV10 relaxations and responses to fields and strains, for 2 phases, in our DFT code (95 atoms): 2,043 s on 16 vCPUs (Intel Xeon).", "the phases relaxed again in r²SCAN, in our DFT code, with steps from PET-MAD (95 atoms): 173 s on 8 vCPUs (AMD EPYC).", "r²SCAN relaxations and responses to fields and strains, for 2 phases, in our DFT code (95 atoms): 789 s on 16 vCPUs (AMD EPYC).", "the phases relaxed again in PBEsol, in our DFT code, with steps from PET-MAD (95 atoms): 423 s on 8 vCPUs (Intel Xeon).", "PBEsol relaxations and responses to fields and strains, for 2 phases, in our DFT code (95 atoms): 1,647 s on 16 vCPUs (Intel Xeon).", "the phases relaxed again in LDA, in our DFT code, with steps from PET-MAD (95 atoms): 178 s on 8 vCPUs (AMD EPYC 9755).", "LDA relaxations and responses to fields and strains, for 2 phases, in our DFT code (95 atoms): 491 s on 16 vCPUs (AMD EPYC).", "HSE06 single points in our DFT code, with a search for lower electronic states (95 atoms): 651 s on 16 vCPUs (Intel Xeon)."]}